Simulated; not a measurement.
{"formula": "Mn2(SO4)3", "space_group": "C2/c", "property": "effective masses", "method": {"name": "r²SCAN+U without spin–orbit coupling or phonons, as the bare bands' conductivity masses, averaged over each edge's carriers at 300 K", "program": "The DFT code and BoltzTraP2 26.3.1"}, "notes": ["A carrier's mass is the harmonic mean over directions.", "The distance to the next band is the least at one k-point, among the states within 0.1 eV of the edge.", "A density-of-states mass is that of one band with both spins which would hold as many carriers.", "The moments are held in their order, which a real crystal may have lost at 300 K. Another order, even of nearly the same energy, can halve or double a heavy mass.", "These masses can depend strongly on the U, and with the same U two codes differed by a quarter in one of our tests. Real carriers in such a crystal may hop as small polarons, which are left out.", "Coordinates of k are in the reciprocal axes of the conventional cell.", "The remaining notes are on the crystal's structure and ground state.", "In our tests on oxides, the gap in r²SCAN with a U missed measured ones by 0.5 eV on average, and was about as often too wide as too narrow.", "r²SCAN+U can choose the wrong magnetic order, or give one to a crystal that really has none."], "caution": "Some of these results are doubtful; see the notes after them.", "values": {"electron_mass_mₑ": 1.8, "electron_masses_by_direction_mₑ": {"at 14° from the normal to the bc plane": 0.76, "along b": 3.5, "at 14° from c": 15}, "electron_density_of_states_mass_mₑ": 1.9, "effective_density_of_conduction_states_at_300_K_per_cm3": 6.7e+19, "conduction_bottom_at": "zone-boundary point k = (1, 0, 0)", "distance_to_the_next_conduction_band_of_its_spin_eV": 0.14, "distance_to_the_conduction_bottom_of_the_other_spin_eV": 2.49, "hole_mass_mₑ": 12, "hole_masses_by_direction_mₑ": {"at 8° from c": 5.9, "at 8° from the normal to the bc plane": 26, "along b": 27}, "hole_density_of_states_mass_mₑ": 6.1, "effective_density_of_valence_states_at_300_K_per_cm3": 3.8e+20, "valence_top_at": "zone-boundary point k = (1, 0, 0)", "distance_to_the_next_valence_band_of_its_spin_eV": 0.0, "distance_to_the_valence_top_of_the_other_spin_eV": 0.21}, "structure": {"cell": {"a": 13.096, "b": 8.309, "c": 9.036, "beta": 120.29}, "sites": [["Mn", "8f", 0.1183, 0.2501, 0.0384], ["S", "4e", 0, 0.0288, 0.25], ["S", "8f", 0.1454, 0.3934, 0.6616], ["O", "8f", 0.0201, 0.3671, 0.6191], ["O", "8f", 0.0571, 0.1247, 0.1779], ["O", "8f", 0.0937, 0.0747, 0.8851], ["O", "8f", 0.1688, 0.4291, 0.1916], ["O", "8f", 0.1712, 0.328, 0.5391], ["O", "8f", 0.2175, 0.3245, 0.8399]], "relaxed_in": "r²SCAN+U (U = 1.7 eV on Mn)", "starting_structure": "a calculated one from the Materials Project"}, "ground_state": {"method": "r²SCAN+U", "program": "dft", "energy_above_hull_meV_per_atom": 42, "magnetic_order": "ferromagnetic"}, "notes_on_the_results": {"notes": ["The gap of these bands, 1.40 eV, is well under HSE06's, 2.84, but HSE06 can overstate the gaps of such compounds, so either may be the nearer.", "The remaining notes are on the crystal's structure and ground state.", "The crystal lies 42 meV per atom above another structure of this formula, one from the Materials Project in space group P2_1/c.", "The gap depends on the magnetic order: on the k-points of the final runs in r²SCAN+U, an order with opposed spins at +3.0 meV per Mn has a gap about 0.4 eV wider than the given order's."], "on_the_method": {"known_error": "We have no test on magnets or on bands as narrow as its holes', whose masses depend strongly on the functional and the U, and whose real carriers often hop as small polarons."}}, "run_times": {"this_property": ["r²SCAN+U single point with band energies, 7 runs (34 atoms, 96 k-points, spin-polarised): from 32 s (bands at 37 k-points) to 1.8 min (bands at 259 k-points) on 16 vCPUs, summing to 9.7 min.", "BoltzTraP2, band interpolation and Boltzmann transport (34 atoms, 22 bands, 526 irreducible k-points): 10 s on 4 vCPUs (AMD EPYC).", "Together these used 2.6 vCPU-hours."]}}